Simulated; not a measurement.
{"material": "In(101) on In₂O₃(0001) (corundum structure)", "family": "metal films on oxides and halides", "design": {"metal": "In(101)", "substrate": "rh-In2O3(0001)"}, "interface": "In(101) on In₂O₃(0001) (corundum structure)", "metal_structure": "body-centred tetragonal", "model": "A clean film on a clean face, at 0 K. It is strained to a common cell with at least six of its atoms to a layer, and never to a smaller one or a multiple of that, even where the two lattices match, so it usually meets the face at many different sites. The work of adhesion is the work to part them, or twice the metal's surface energy if that is less. The contact angle follows from it by the Young–Dupré equation.", "method": "r²SCAN+rVV10 with PAW at 450 eV, in the DFT code. The learned potential PET-MAD searched for the face's reconstruction and the film's placing, and DFT relaxed the lowest that it found, with the ceramic's lower half held and the film's outer layers rigid. There is no dipole correction. Each material's crystal and surface energy, and an insulator's band edges, were calculated once beforehand, and aren't among this design's timed runs.", "check_against_measurements": {"summary": "The work of adhesion was compared with published wetting, mostly read at second hand (Harding 1970, Ogino 1973, Li 1992, Gladkikh 2015, and others). Nearly all is of liquid drops, whose works were divided by 0.78, the median ratio of the liquids' measured tensions to the calculated surface energies. On 46 pairs, changes were 0.73 J/m² off, against 0.84 for predicting none, but changes of substrate alone were no better than predicting none, and Fe, Co and Ni on silica came out about 1 J/m² too low. So the least change is supported only for a change of metal. A single contact angle, fitted to all pairs, does better, at 0.60. Pairs that reacted in the laboratory were left out, though some are allowed here, such as Ti on MgO. The angle was not scored, and the height and the barrier are unchecked. Three pairs that were found later, on Y₂O₃ and BaTiO₃, were missed by 0.4 to 0.6 J/m², and leave those figures nearly as they are. Only 16 of the listed crystals were compared, so the rest are unchecked, as are films of Sb, Bi and compounds.", "properties": {"work of adhesion": {"bar": "missed, with an error in a change of 0.73 J/m² where at most 0.45 was allowed, and 73% of signs right where 80% were needed", "least_change_taken_as_resolved": "0.8 J/m²"}}, "failed": {"a work of adhesion's change between two substrates": "an error in a change of 0.68 J/m², against a bar of 0.45 and 0.60 for predicting no change"}}, "warnings": ["A barrier below about 1 eV may be no barrier at all, since r²SCAN's Fermi level stops near its own conduction edge, which lies up to 0.8 eV below HSE06's."], "caution": "Some of these results are doubtful; see the notes after them.", "work_of_adhesion_J_per_m2": 1.03, "work_to_part_J_per_m2": 1.44, "work_to_part_before_sides_relax_J_per_m2": 2.63, "work_to_part_by_PET_MAD_J_per_m2": 1.21, "contact_angle_degrees": 0, "metal_surface_energy_J_per_m2": 0.52, "ceramic_surface_energy_mean_of_both_faces_J_per_m2": 1.58, "first_layer_above_highest_ceramic_atom_angstrom": 1.98, "first_layer_to_nearest_ceramic_atom": {"In–In": {"least_angstrom": 2.87, "mean_angstrom": 3.26}, "In–O": {"least_angstrom": 2.23, "mean_angstrom": 3.26}}, "area_angstrom2": 104.7, "film_principal_strains": [0.0644, -0.0587], "angle_as_laid_between_film_shortest_in_plane_bond_and_face_shortest_repeat_degrees": 25.3, "k_mesh": [5, 2, 1], "electron_barrier_with_HSE06_edges_eV": -0.6, "ceramic_HSE06_gap_on_its_mesh_eV": 2.8, "barrier_range_over_the_middle_atoms_eV": 0.28, "barrier_definition": "The bulk's HSE06 conduction edge, lined up on the electrostatic potential at the slab's middle atoms, less the slab's r²SCAN+rVV10 Fermi level. The range is the span of those atoms' line-ups. That span is between single sites of a thin, relaxed slab, and isn't the mean's error. In 101 test designs the innermost atoms alone moved the mean by at most about 0.25 eV.", "bulk_HSE06_and_r2SCAN_edges_seconds_on_16_CPUs": 55, "structure_relaxed_by_PET_MAD": {"cell_angstrom": [[5.497, 0.0, 0.0], [-0.0, 19.043, 0.0], [0.0, 0.0, 29.874]], "elements": ["In", "In", "In", "In", "O", "O", "O", "O", "O", "O", "O", "O", "O", "O", "O", "O", "In", "In", "In", "In", "In", "In", "In", "In", "O", "O", "O", "O", "O", "O", "O", "O", "O", "O", "O", "O", "In", "In", "In", "In", "In", "In", "In", "In", "O", "O", "O", "O", "O", "O", "O", "O", "O", "O", "O", "O", "In", "In", "In", "In", "In", "In", "In", "In", "O", "O", "O", "O", "O", "O", "O", "O", "O", "O", "O", "O", "In", "In", "In", "In", "In", "In", "In", "In", "In", "In", "In", "In", "In", "In", "In", "In", "In", "In", "In", "In", "In", "In", "In", "In", "In", "In", "In", "In", "In", "In", "In", "In", "In", "In", "In", "In", "In", "In", "In", "In", "In", "In", "In", "In", "In", "In", "In", "In"], "positions_angstrom": [[2.747, 11.11, 5.5], [5.496, 15.871, 5.5], [2.747, 1.589, 5.5], [5.496, 6.35, 5.5], [0.769, 11.215, 5.641], [3.518, 15.975, 5.641], [0.769, 1.693, 5.641], [3.518, 6.454, 5.641], [0.897, 14.105, 5.643], [3.646, 18.866, 5.643], [0.897, 4.583, 5.643], [3.646, 9.344, 5.643], [3.828, 12.77, 5.644], [1.08, 17.53, 5.644], [3.828, 3.248, 5.644], [1.08, 8.009, 5.644], [5.497, 9.523, 6.588], [2.748, 14.283, 6.588], [5.497, 0.001, 6.588], [2.748, 4.762, 6.588], [5.497, 12.696, 7.047], [2.748, 17.457, 7.047], [5.497, 3.174, 7.047], [2.749, 7.935, 7.047], [4.664, 10.962, 8.082], [1.915, 15.723, 8.082], [4.664, 1.441, 8.082], [1.915, 6.201, 8.082], [1.918, 12.838, 8.079], [4.667, 17.598, 8.079], [1.918, 3.316, 8.079], [4.667, 8.077, 8.079], [4.413, 14.285, 8.082], [1.664, 0.003, 8.082], [4.413, 4.764, 8.082], [1.664, 9.524, 8.082], [2.749, 11.108, 8.978], [-0.0, 15.869, 8.978], [2.749, 1.587, 8.978], [-0.0, 6.348, 8.978], [0.002, 9.529, 9.607], [2.749, 14.28, 9.61], [-0.005, -0.0, 9.611], [2.746, 4.763, 9.608], [3.586, 9.698, 10.555], [0.838, 14.464, 10.56], [3.579, 0.182, 10.574], [0.834, 4.949, 10.552], [3.562, 12.536, 10.557], [0.796, 17.303, 10.567], [3.537, 3.009, 10.558], [0.796, 7.779, 10.565], [1.115, 11.09, 10.564], [3.858, 15.857, 10.554], [1.105, 1.566, 10.563], [3.855, 6.333, 10.56], [0.008, 12.701, 11.405], [2.745, 17.457, 11.384], [-0.011, 3.179, 11.356], [2.746, 7.938, 11.372], [2.764, 11.109, 12.062], [-0.012, 15.879, 12.07], [2.735, 1.584, 12.08], [-0.007, 6.356, 12.069], [4.733, 14.119, 12.987], [1.935, 18.877, 13.017], [4.7, 4.596, 12.954], [1.969, 9.353, 12.984], [4.664, 11.318, 13.002], [1.918, 16.056, 12.971], [4.647, 1.793, 13.012], [1.9, 6.555, 13.01], [1.639, 12.652, 12.995], [4.349, 17.418, 13.026], [1.603, 3.161, 12.969], [4.366, 7.914, 13.009], [-0.003, 9.547, 13.764], [2.763, 14.269, 13.723], [-0.022, 19.042, 13.82], [2.737, 4.771, 13.789], [5.508, 3.191, 14.524], [8.231, 7.954, 14.559], [8.541, 11.039, 16.422], [8.785, 14.161, 16.524], [8.17, 17.413, 14.593], [7.251, 20.782, 16.534], [9.133, 4.316, 16.442], [11.448, 9.365, 16.586], [5.547, 12.704, 14.68], [5.927, 15.979, 16.346], [4.336, 19.01, 16.517], [5.696, 5.657, 19.055], [7.443, 8.38, 19.06], [7.48, 12.343, 19.036], [7.785, 15.856, 18.963], [7.915, 19.252, 19.095], [8.097, 3.84, 19.114], [9.416, 7.228, 17.179], [10.156, 10.573, 19.098], [10.468, 14.052, 19.034], [5.118, 17.531, 19.03], [5.221, 21.13, 18.928], [5.37, 3.945, 21.675], [5.87, 7.408, 21.675], [6.369, 10.87, 21.675], [6.869, 14.332, 21.675], [7.369, 17.795, 21.675], [7.869, 21.257, 21.675], [8.368, 5.676, 21.675], [8.868, 9.139, 21.675], [9.368, 12.601, 21.675], [9.868, 16.064, 21.675], [10.367, 19.526, 21.675], [7.316, 4.113, 24.374], [7.815, 7.576, 24.374], [8.315, 11.038, 24.374], [8.815, 14.501, 24.374], [9.315, 17.963, 24.374], [9.814, 21.425, 24.374], [10.314, 5.845, 24.374], [5.317, 9.307, 24.374], [5.816, 12.769, 24.374], [6.316, 16.232, 24.374], [6.816, 19.694, 24.374]]}, "structure_relaxed_by_DFT": {"cell_angstrom": [[5.497, 0.0, 0.0], [-0.0, 19.043, 0.0], [0.0, 0.0, 29.874]], "elements": ["In", "In", "In", "In", "O", "O", "O", "O", "O", "O", "O", "O", "O", "O", "O", "O", "In", "In", "In", "In", "In", "In", "In", "In", "O", "O", "O", "O", "O", "O", "O", "O", "O", "O", "O", "O", "In", "In", "In", "In", "In", "In", "In", "In", "O", "O", "O", "O", "O", "O", "O", "O", "O", "O", "O", "O", "In", "In", "In", "In", "In", "In", "In", "In", "O", "O", "O", "O", "O", "O", "O", "O", "O", "O", "O", "O", "In", "In", "In", "In", "In", "In", "In", "In", "In", "In", "In", "In", "In", "In", "In", "In", "In", "In", "In", "In", "In", "In", "In", "In", "In", "In", "In", "In", "In", "In", "In", "In", "In", "In", "In", "In", "In", "In", "In", "In", "In", "In", "In", "In", "In", "In", "In", "In"], "positions_angstrom": [[2.747, 11.11, 5.5], [5.496, 15.871, 5.5], [2.747, 1.589, 5.5], [5.496, 6.35, 5.5], [0.769, 11.215, 5.641], [3.518, 15.975, 5.641], [0.769, 1.693, 5.641], [3.518, 6.454, 5.641], [0.897, 14.105, 5.643], [3.646, 18.866, 5.643], [0.897, 4.583, 5.643], [3.646, 9.344, 5.643], [3.828, 12.77, 5.644], [1.08, 17.53, 5.644], [3.828, 3.248, 5.644], [1.08, 8.009, 5.644], [5.497, 9.523, 6.588], [2.748, 14.283, 6.588], [5.497, 0.001, 6.588], [2.748, 4.762, 6.588], [5.497, 12.696, 7.047], [2.748, 17.457, 7.047], [5.497, 3.174, 7.047], [2.749, 7.935, 7.047], [4.664, 10.962, 8.082], [1.915, 15.723, 8.082], [4.664, 1.441, 8.082], [1.915, 6.201, 8.082], [1.918, 12.838, 8.079], [4.667, 17.598, 8.079], [1.918, 3.316, 8.079], [4.667, 8.077, 8.079], [4.413, 14.285, 8.082], [1.664, 0.003, 8.082], [4.413, 4.764, 8.082], [1.664, 9.524, 8.082], [2.749, 11.108, 8.978], [-0.0, 15.869, 8.978], [2.749, 1.587, 8.978], [-0.0, 6.348, 8.978], [0.002, 9.53, 9.626], [2.749, 14.283, 9.632], [-0.001, -0.002, 9.631], [2.748, 4.762, 9.626], [3.582, 9.704, 10.532], [0.832, 14.463, 10.54], [3.58, 0.182, 10.55], [0.83, 4.95, 10.527], [3.564, 12.534, 10.537], [0.806, 17.296, 10.544], [3.549, 3.008, 10.531], [0.798, 7.777, 10.535], [1.116, 11.098, 10.542], [3.859, 15.862, 10.538], [1.112, 1.571, 10.538], [3.855, 6.34, 10.533], [0.008, 12.7, 11.404], [2.749, 17.461, 11.398], [-0.004, 3.182, 11.355], [2.744, 7.944, 11.361], [2.763, 11.116, 12.065], [-0.009, 15.877, 12.071], [2.749, 1.591, 12.075], [-0.01, 6.358, 12.061], [4.714, 14.112, 12.968], [1.943, 18.881, 12.989], [4.694, 4.6, 12.928], [1.956, 9.356, 12.953], [4.675, 11.305, 12.981], [1.917, 16.059, 12.964], [4.67, 1.794, 12.986], [1.907, 6.555, 12.97], [1.642, 12.672, 12.975], [4.362, 17.432, 12.998], [1.622, 3.18, 12.935], [4.369, 7.932, 12.97], [-0.001, 9.539, 13.79], [2.757, 14.285, 13.766], [-0.004, 19.049, 13.824], [2.741, 4.782, 13.803], [5.534, 3.196, 14.507], [8.222, 7.95, 14.519], [8.586, 11.083, 16.47], [8.798, 14.206, 16.582], [8.187, 17.441, 14.597], [7.382, 20.819, 16.516], [9.207, 4.32, 16.476], [11.51, 9.433, 16.618], [5.539, 12.713, 14.636], [5.968, 15.963, 16.423], [4.461, 18.987, 16.544], [5.638, 5.63, 18.989], [7.43, 8.251, 19.08], [7.516, 12.355, 19.012], [7.871, 15.931, 19.005], [8.047, 19.308, 19.093], [8.018, 3.818, 19.091], [9.436, 7.287, 17.123], [10.14, 10.545, 19.12], [10.541, 14.069, 19.061], [5.222, 17.573, 19.071], [5.273, 21.212, 18.854], [5.342, 3.914, 21.621], [5.842, 7.376, 21.621], [6.342, 10.838, 21.621], [6.842, 14.301, 21.621], [7.341, 17.763, 21.621], [7.841, 21.226, 21.621], [8.341, 5.645, 21.621], [8.841, 9.107, 21.621], [9.34, 12.57, 21.621], [9.84, 16.032, 21.621], [10.34, 19.494, 21.621], [7.288, 4.082, 24.32], [7.788, 7.544, 24.32], [8.288, 11.007, 24.32], [8.787, 14.469, 24.32], [9.287, 17.931, 24.32], [9.787, 21.394, 24.32], [10.287, 5.813, 24.32], [5.289, 9.275, 24.32], [5.789, 12.738, 24.32], [6.288, 16.2, 24.32], [6.788, 19.662, 24.32]]}, "work_of_adhesion_is_capped": "The calculated work to part is larger than the metal's own work of cohesion, so the work of adhesion is the latter. The work to part is the interface's, and a margin of under about 0.1 J/m² doesn't settle which would break first.", "notes_on_the_results": {"known_limit": "Some atoms of the film's first layer have been pulled away from its other layers, to over 1.3 times their distance as laid. Parting the film just behind that layer wasn't calculated. The size of a negative barrier is unsure. Such a value says only that this method finds no barrier, with r²SCAN+rVV10's Fermi level above even HSE06's bulk conduction edge. Electrons can then enter the ceramic and bend its bands over 1 to 3 nm, so the value depends on the depth at which it's read, which here is the middle of a thin slab. On TiO₂ and titanates, and less so on NaTaO₃ and WO₃, a negative value may come more from the line-up than from bending, as it depends on which atoms place the edge. Which atoms place the edge correctly wasn't established.", "warnings": ["The first layer's atoms have moved sideways against one another by 1.2 Å in rms, so that layer has turned or rearranged under the rest of the film, and the results are for that structure. In PET-MAD this placing takes 1.21 J/m² to part, against a median of 1.15 for all 16.", "The ceramic's highest atom, from which the height is taken, is one In that stands 0.75 Å higher than the top of the bare face. It needn't have risen alone.", "Relaxed from where they part, the two sides would give 1.54 J/m². The work to part is less, since a side lies lower when it's relaxed as it was first made.", "In every placing that PET-MAD tried, some atom left its layer, so this interface is not abrupt."]}, "run_times": ["search of a film's placings with PET-MAD (124 atoms): 193 s on 16 vCPUs (AMD EPYC).", "r²SCAN+rVV10 relaxation of a slab, 6 runs (44 to 124 atoms): 53 to 1,059 s each on 16 vCPUs (AMD EPYC, Intel Xeon).", "r²SCAN+rVV10 levels of a slab (124 atoms): 92 s on 16 vCPUs (AMD EPYC)."]}